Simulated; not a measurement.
{"series": "Quadrupole couplings: single H atoms in oxygen vacancies in amorphous In–Ga–Zn oxide (In:Ga:Zn = 1:1:2)", "what_changes": "the site", "about": "These values are gathered from the members' own records, and the series may have further members that aren't given here. A pair of members is compared in the methods that have both. The methods disagree on it if two put it in opposite orders, each by more than any stated margin, and it's otherwise too close to tell if one is within that margin. Signs are counted likewise. A percentage is null where the mean size is within the margin. Agreement between methods doesn't show that they're right.", "quantities": [{"quantity": "the size of ⁷¹Ga's C_Q at the nearest metal to an H on metal at charge −1 (with two electrons trapped on metals), in MHz", "methods_and_checks": ["Plane-wave PAW DFT in VASP 6.6.1, with the potentials In_d, Ga_d_GW, Zn, O and H, at 450 eV, in a periodic amorphous cell of about 72 metal atoms, made self-consistent at the one k-point (¼, ¼, ¼). Each run begins with a rough one in PBEsol, which in a charged cell gives a BRMIX warning, as it starts from neutral atoms. Every run is a single point at a structure that r²SCAN relaxed in our DFT code, in a cell that a learned potential had quenched. A defect's structure is a minimum from a search about one site. It needn't be the lowest there, nor its charge the stable one. The cell has one defect for about 100 O, and a uniform background cancels any charge. Its O are matched to the perfect film's by the least movement, which also names any vacant site, and a distance from the defect is from the nearest of that site and its H. r²SCAN and LAK are meta-GGAs, and HSE06 is a screened hybrid. A quadrupole coupling, as NMR sees it, is C_Q = eQV_zz/h, where V_zz is the largest principal value in size of the electric field gradient at the nucleus, with the atoms at rest and no spin. η is that tensor's asymmetry, from 0 to 1, and near 1 the sign of C_Q means little. Q is 2.85783 for ²H, −25.58 for ¹⁷O, 772 for ¹¹⁵In, 107 for ⁷¹Ga and 122 for ⁶⁷Zn, in mb (Pyykkö, Mol. Phys. 116, 1328, 2018), the last good to 8%. The cores are frozen, so their polarisation is left out. The atoms described are any H, any hydroxyl's O, the nearest metal to any H on metal and, where electrons are trapped, the nearby metal or pair of metals whose spheres gain most s electrons in r²SCAN. Beside an H, those must also match the metals that hold the electrons in our DFT code. If that leaves no O or no metal, the most changed one is added, which is that within 4 Å whose 1s level the defect moves most, up or down. In, Ga and Zn count as bonded to O within 2.65, 2.35 and 2.5 Å, and to H within 2.45, 2.2 and 2.25, and H to O within 1.3. Against PySCF's r²SCAN with all electrons in 11 small molecules, the gradients at In, Ga and Zn were on average 10 to 12% too small with the usual potentials, and 2 to 4% with semicore ones, which free the next s and p shells. With either they were about 4% too small at O, and 3% too large at H. In four cells of amorphous InGaZnO₄, semicore potentials raised In's by 10%, Ga's by 9% and Zn's by 4%. No value here is corrected for that. In five defects' cells with the usual potentials, a cutoff of 600 eV or four k-points moved an element's in r²SCAN by under 1% on average. No larger cell was tried, and no second code has repeated a film. Against seven measured couplings of Zn, Ga and O in crystalline oxides and hydroxides, r²SCAN's median miss was 20%, which misses our bar of 15%, LAK's 20% and HSE06's 18%. r²SCAN's were 20 to 26% too small at three Ga, 43% at the one Zn, and up to 17% too large at three O. With semicore potentials, which we tried afterwards, its median miss was 18%. We found none at In or H, or in a film."], "members": [{"member": "cell 1, site 132, Ga 18 (3 O and 1 H)", "note": "Its form is shallow in r²SCAN, and may ionise in a larger cell. Its form leaves a lasting rearrangement of the film. Its form lies over another that a wider search found at its site. Its form is of a sort that in HSE06 is almost never as stable as charge +1, except in Ga-rich films with no In.", "r²SCAN": 23.1, "LAK": 23.0, "HSE06": 23.5}, {"member": "cell 1, site 81, Ga 21 (3 O and 1 H)", "note": "Its form is shallow in r²SCAN, and may ionise in a larger cell. Its form lies over another that a wider search found at its site. Its form is of a sort that in HSE06 is almost never as stable as charge +1, except in Ga-rich films with no In.", "r²SCAN": 3.8, "LAK": 3.8, "HSE06": 3.8}, {"note": "Its form is shallow in r²SCAN, and may ionise in a larger cell. Its form leaves a lasting rearrangement of the film. Its form is of a sort that in HSE06 is almost never as stable as charge +1, except in Ga-rich films with no In.", "r²SCAN": 15.4, "LAK": 15.4, "HSE06": 15.7}, {"note": "Its form is shallow in r²SCAN, and may ionise in a larger cell. Its form is of a sort that in HSE06 is almost never as stable as charge +1, except in Ga-rich films with no In.", "r²SCAN": 12.9, "LAK": 13.0, "HSE06": 13.9}, {"member": "cell 4, site 85, Ga 20 (3 O and 1 H)", "note": "Its form is shallow in r²SCAN, and may ionise in a larger cell. Its form leaves a lasting rearrangement of the film. Its form lies over another that a wider search found at its site. Its form is of a sort that in HSE06 is almost never as stable as charge +1, except in Ga-rich films with no In.", "r²SCAN": 11.6, "LAK": 11.5, "HSE06": 12.3}, {"member": "cell 5, site 118, Ga 22 (3 O and 1 H)", "note": "Its form is shallow in r²SCAN, and may ionise in a larger cell. Its form lies over another that a wider search found at its site. Its form is of a sort that in HSE06 is almost never as stable as charge +1, except in Ga-rich films with no In.", "r²SCAN": 20.6, "LAK": 20.3, "HSE06": 21.0}, {"member": "cell 5, site 159, Ga 27 (3 O and 1 H)", "note": "Its form lies over another that a wider search found at its site. Its form is of a sort that in HSE06 is almost never as stable as charge +1, except in Ga-rich films with no In.", "r²SCAN": 29.2, "LAK": 29.3, "HSE06": 30.0}, {"member": "cell 6, site 156, Ga 19 (3 O and 1 H)", "note": "Its form is shallow in r²SCAN, and may ionise in a larger cell. Its form lies over another that a wider search found at its site. Its form is of a sort that in HSE06 is almost never as stable as charge +1, except in Ga-rich films with no In.", "r²SCAN": 13.4, "LAK": 13.3, "HSE06": 13.9}, {"member": "cell 7, site 139, Ga 34 (3 O and 1 H)", "note": "Its form lies over another that a wider search found at its site. Its form is of a sort that in HSE06 is almost never as stable as charge +1, except in Ga-rich films with no In.", "r²SCAN": 16.2, "HSE06": 17.1}, {"member": "cell 8, site 79, Ga 20 (4 O and 1 H)", "note": "Its form leaves a lasting rearrangement of the film. Its form is of a sort that in HSE06 is almost never as stable as charge +1, except in Ga-rich films with no In.", "LAK": 10.3, "HSE06": 10.3}]}, {"quantity": "the size of ⁷¹Ga's C_Q at the nearest metal to an H on metal at charge +1, in MHz", "methods_and_checks": ["Plane-wave PAW DFT in VASP 6.6.1, with the potentials In_d, Ga_d_GW, Zn, O and H, at 450 eV, in a periodic amorphous cell of about 72 metal atoms, made self-consistent at the one k-point (¼, ¼, ¼). Each run begins with a rough one in PBEsol, which in a charged cell gives a BRMIX warning, as it starts from neutral atoms. Every run is a single point at a structure that r²SCAN relaxed in our DFT code, in a cell that a learned potential had quenched. A defect's structure is a minimum from a search about one site. It needn't be the lowest there, nor its charge the stable one. The cell has one defect for about 100 O, and a uniform background cancels any charge. Its O are matched to the perfect film's by the least movement, which also names any vacant site, and a distance from the defect is from the nearest of that site and its H. r²SCAN and LAK are meta-GGAs, and HSE06 is a screened hybrid. A quadrupole coupling, as NMR sees it, is C_Q = eQV_zz/h, where V_zz is the largest principal value in size of the electric field gradient at the nucleus, with the atoms at rest and no spin. η is that tensor's asymmetry, from 0 to 1, and near 1 the sign of C_Q means little. Q is 2.85783 for ²H, −25.58 for ¹⁷O, 772 for ¹¹⁵In, 107 for ⁷¹Ga and 122 for ⁶⁷Zn, in mb (Pyykkö, Mol. Phys. 116, 1328, 2018), the last good to 8%. The cores are frozen, so their polarisation is left out. The atoms described are any H, any hydroxyl's O, the nearest metal to any H on metal and, where electrons are trapped, the nearby metal or pair of metals whose spheres gain most s electrons in r²SCAN. Beside an H, those must also match the metals that hold the electrons in our DFT code. If that leaves no O or no metal, the most changed one is added, which is that within 4 Å whose 1s level the defect moves most, up or down. In, Ga and Zn count as bonded to O within 2.65, 2.35 and 2.5 Å, and to H within 2.45, 2.2 and 2.25, and H to O within 1.3. Against PySCF's r²SCAN with all electrons in 11 small molecules, the gradients at In, Ga and Zn were on average 10 to 12% too small with the usual potentials, and 2 to 4% with semicore ones, which free the next s and p shells. With either they were about 4% too small at O, and 3% too large at H. In four cells of amorphous InGaZnO₄, semicore potentials raised In's by 10%, Ga's by 9% and Zn's by 4%. No value here is corrected for that. In five defects' cells with the usual potentials, a cutoff of 600 eV or four k-points moved an element's in r²SCAN by under 1% on average. No larger cell was tried, and no second code has repeated a film. Against seven measured couplings of Zn, Ga and O in crystalline oxides and hydroxides, r²SCAN's median miss was 20%, which misses our bar of 15%, LAK's 20% and HSE06's 18%. r²SCAN's were 20 to 26% too small at three Ga, 43% at the one Zn, and up to 17% too large at three O. With semicore potentials, which we tried afterwards, its median miss was 18%. We found none at In or H, or in a film."], "members": [{"member": "cell 1, site 132, Ga 18 (3 O and 1 H)", "r²SCAN": 13.9, "LAK": 13.8, "HSE06": 14.5}, {"note": "Its form lies over another that a wider search found at its site."}, {"member": "cell 4, site 85, Ga 20 (3 O and 1 H)", "r²SCAN": 12.1, "LAK": 12.0, "HSE06": 12.8}, {"member": "cell 5, site 118, Ga 22 (3 O and 1 H)", "r²SCAN": 18.2, "LAK": 18.1, "HSE06": 18.7}, {"member": "cell 5, site 159, Ga 27 (3 O and 1 H)", "r²SCAN": 11.4, "LAK": 11.4, "HSE06": 11.9}, {"member": "cell 6, site 156, Ga 35 (3 O and 1 H)", "note": "Its form leaves a lasting rearrangement of the film.", "r²SCAN": 16.2, "LAK": 16.3}, {"member": "cell 7, site 108, Ga 35 (3 O and 1 H)", "r²SCAN": 8.9, "LAK": 9.0, "HSE06": 9.5}, {"member": "cell 8, site 130, Ga 29 (3 O and 1 H)", "r²SCAN": 10.9, "LAK": 10.8, "HSE06": 11.3}, {"member": "cell 8, site 79, Ga 31 (3 O and 1 H)", "note": "Its form leaves a lasting rearrangement of the film.", "r²SCAN": 6.4, "LAK": 6.3, "HSE06": 6.5}]}, {"quantity": "the size of ⁷¹Ga's C_Q at a metal with a share of the trapped electrons at charge −1 (with two electrons trapped on metals), in MHz", "methods_and_checks": ["Plane-wave PAW DFT in VASP 6.6.1, with the potentials In_d, Ga_d_GW, Zn, O and H, at 450 eV, in a periodic amorphous cell of about 72 metal atoms, made self-consistent at the one k-point (¼, ¼, ¼). Each run begins with a rough one in PBEsol, which in a charged cell gives a BRMIX warning, as it starts from neutral atoms. Every run is a single point at a structure that r²SCAN relaxed in our DFT code, in a cell that a learned potential had quenched. A defect's structure is a minimum from a search about one site. It needn't be the lowest there, nor its charge the stable one. The cell has one defect for about 100 O, and a uniform background cancels any charge. Its O are matched to the perfect film's by the least movement, which also names any vacant site, and a distance from the defect is from the nearest of that site and its H. r²SCAN and LAK are meta-GGAs, and HSE06 is a screened hybrid. A quadrupole coupling, as NMR sees it, is C_Q = eQV_zz/h, where V_zz is the largest principal value in size of the electric field gradient at the nucleus, with the atoms at rest and no spin. η is that tensor's asymmetry, from 0 to 1, and near 1 the sign of C_Q means little. Q is 2.85783 for ²H, −25.58 for ¹⁷O, 772 for ¹¹⁵In, 107 for ⁷¹Ga and 122 for ⁶⁷Zn, in mb (Pyykkö, Mol. Phys. 116, 1328, 2018), the last good to 8%. The cores are frozen, so their polarisation is left out. The atoms described are any H, any hydroxyl's O, the nearest metal to any H on metal and, where electrons are trapped, the nearby metal or pair of metals whose spheres gain most s electrons in r²SCAN. Beside an H, those must also match the metals that hold the electrons in our DFT code. If that leaves no O or no metal, the most changed one is added, which is that within 4 Å whose 1s level the defect moves most, up or down. In, Ga and Zn count as bonded to O within 2.65, 2.35 and 2.5 Å, and to H within 2.45, 2.2 and 2.25, and H to O within 1.3. Against PySCF's r²SCAN with all electrons in 11 small molecules, the gradients at In, Ga and Zn were on average 10 to 12% too small with the usual potentials, and 2 to 4% with semicore ones, which free the next s and p shells. With either they were about 4% too small at O, and 3% too large at H. In four cells of amorphous InGaZnO₄, semicore potentials raised In's by 10%, Ga's by 9% and Zn's by 4%. No value here is corrected for that. In five defects' cells with the usual potentials, a cutoff of 600 eV or four k-points moved an element's in r²SCAN by under 1% on average. No larger cell was tried, and no second code has repeated a film. Against seven measured couplings of Zn, Ga and O in crystalline oxides and hydroxides, r²SCAN's median miss was 20%, which misses our bar of 15%, LAK's 20% and HSE06's 18%. r²SCAN's were 20 to 26% too small at three Ga, 43% at the one Zn, and up to 17% too large at three O. With semicore potentials, which we tried afterwards, its median miss was 18%. We found none at In or H, or in a film."], "members": [{"member": "cell 1, site 132, Ga 22 (3 O)", "note": "Its form is shallow in r²SCAN, and may ionise in a larger cell. Its form leaves a lasting rearrangement of the film. Its form lies over another that a wider search found at its site. Its form is of a sort that in HSE06 is almost never as stable as charge +1, except in Ga-rich films with no In.", "r²SCAN": 21.0, "HSE06": 21.7}, {"member": "cell 1, site 132, from a later search, Ga 18 (3 O)", "note": "Its form is of a sort that in HSE06 is almost never as stable as charge +1, except in Ga-rich films with no In.", "r²SCAN": 20.1}, {"member": "cell 1, site 132, from a later search, Ga 22 (3 O)", "note": "Its form is of a sort that in HSE06 is almost never as stable as charge +1, except in Ga-rich films with no In.", "r²SCAN": 32.5, "LAK": 33.7, "HSE06": 33.7}, {"member": "cell 1, site 81, Ga 29 (3 O)", "note": "Its form is shallow in r²SCAN, and may ionise in a larger cell. Its form lies over another that a wider search found at its site. Its form is of a sort that in HSE06 is almost never as stable as charge +1, except in Ga-rich films with no In.", "r²SCAN": 27.8, "LAK": 29.2, "HSE06": 29.4}, {"member": "cell 5, site 159, from a later search, Ga 21 (3 O)", "note": "Its form is of a sort that in HSE06 is almost never as stable as charge +1, except in Ga-rich films with no In.", "r²SCAN": 15.1, "LAK": 15.7, "HSE06": 15.7}, {"member": "cell 5, site 159, from a later search, Ga 27 (3 O)", "note": "Its form is of a sort that in HSE06 is almost never as stable as charge +1, except in Ga-rich films with no In.", "r²SCAN": 28.4, "LAK": 29.9, "HSE06": 30.0}, {"member": "cell 5, site 81, Ga 18 (3 O)", "note": "Its form is of a sort that in HSE06 is almost never as stable as charge +1, except in Ga-rich films with no In.", "r²SCAN": 27.2, "LAK": 28.3, "HSE06": 27.9}, {"member": "cell 7, site 108, Ga 35 (3 O)", "note": "Its form is shallow in r²SCAN, and may ionise in a larger cell. Its form lies over another that a wider search found at its site. Its form is of a sort that in HSE06 is almost never as stable as charge +1, except in Ga-rich films with no In.", "r²SCAN": 26.6, "LAK": 28.0, "HSE06": 28.0}, {"member": "cell 7, site 139, Ga 28 (3 O)", "note": "Its form lies over another that a wider search found at its site. Its form is of a sort that in HSE06 is almost never as stable as charge +1, except in Ga-rich films with no In.", "r²SCAN": 19.7, "LAK": 20.7, "HSE06": 20.8}, {"member": "cell 7, site 139, from a later search, Ga 34 (3 O)", "note": "Its form is shallow in r²SCAN, and may ionise in a larger cell. Its form is of a sort that in HSE06 is almost never as stable as charge +1, except in Ga-rich films with no In.", "r²SCAN": 18.3, "LAK": 19.6, "HSE06": 19.5}, {"member": "cell 8, site 130, Ga 29 (3 O)", "note": "Its form is of a sort that in HSE06 is almost never as stable as charge +1, except in Ga-rich films with no In.", "r²SCAN": 14.0, "LAK": 15.6, "HSE06": 14.3}, {"member": "cell 8, site 79, Ga 31 (3 O)", "note": "Its form leaves a lasting rearrangement of the film. Its form is of a sort that in HSE06 is almost never as stable as charge +1, except in Ga-rich films with no In.", "r²SCAN": 19.8, "HSE06": 20.9}]}, {"quantity": "the size of ²H's C_Q at an H on metal at charge +1, in MHz", "methods_and_checks": ["Plane-wave PAW DFT in VASP 6.6.1, with the potentials In_d, Ga_d_GW, Zn, O and H, at 450 eV, in a periodic amorphous cell of about 72 metal atoms, made self-consistent at the one k-point (¼, ¼, ¼). Each run begins with a rough one in PBEsol, which in a charged cell gives a BRMIX warning, as it starts from neutral atoms. Every run is a single point at a structure that r²SCAN relaxed in our DFT code, in a cell that a learned potential had quenched. A defect's structure is a minimum from a search about one site. It needn't be the lowest there, nor its charge the stable one. The cell has one defect for about 100 O, and a uniform background cancels any charge. Its O are matched to the perfect film's by the least movement, which also names any vacant site, and a distance from the defect is from the nearest of that site and its H. r²SCAN and LAK are meta-GGAs, and HSE06 is a screened hybrid. A quadrupole coupling, as NMR sees it, is C_Q = eQV_zz/h, where V_zz is the largest principal value in size of the electric field gradient at the nucleus, with the atoms at rest and no spin. η is that tensor's asymmetry, from 0 to 1, and near 1 the sign of C_Q means little. Q is 2.85783 for ²H, −25.58 for ¹⁷O, 772 for ¹¹⁵In, 107 for ⁷¹Ga and 122 for ⁶⁷Zn, in mb (Pyykkö, Mol. Phys. 116, 1328, 2018), the last good to 8%. The cores are frozen, so their polarisation is left out. The atoms described are any H, any hydroxyl's O, the nearest metal to any H on metal and, where electrons are trapped, the nearby metal or pair of metals whose spheres gain most s electrons in r²SCAN. Beside an H, those must also match the metals that hold the electrons in our DFT code. If that leaves no O or no metal, the most changed one is added, which is that within 4 Å whose 1s level the defect moves most, up or down. In, Ga and Zn count as bonded to O within 2.65, 2.35 and 2.5 Å, and to H within 2.45, 2.2 and 2.25, and H to O within 1.3. Against PySCF's r²SCAN with all electrons in 11 small molecules, the gradients at In, Ga and Zn were on average 10 to 12% too small with the usual potentials, and 2 to 4% with semicore ones, which free the next s and p shells. With either they were about 4% too small at O, and 3% too large at H. In four cells of amorphous InGaZnO₄, semicore potentials raised In's by 10%, Ga's by 9% and Zn's by 4%. No value here is corrected for that. In five defects' cells with the usual potentials, a cutoff of 600 eV or four k-points moved an element's in r²SCAN by under 1% on average. No larger cell was tried, and no second code has repeated a film. Against seven measured couplings of Zn, Ga and O in crystalline oxides and hydroxides, r²SCAN's median miss was 20%, which misses our bar of 15%, LAK's 20% and HSE06's 18%. r²SCAN's were 20 to 26% too small at three Ga, 43% at the one Zn, and up to 17% too large at three O. With semicore potentials, which we tried afterwards, its median miss was 18%. We found none at In or H, or in a film."], "members": [{"r²SCAN": 0.083, "LAK": 0.085, "HSE06": 0.085}, {"r²SCAN": 0.06, "LAK": 0.063, "HSE06": 0.06}, {"r²SCAN": 0.062, "LAK": 0.063, "HSE06": 0.064}, {"note": "Its form lies over another that a wider search found at its site."}, {"note": "Its form leaves a lasting rearrangement of the film.", "r²SCAN": 0.037, "LAK": 0.039, "HSE06": 0.038}, {"note": "Its form lies over another that a wider search found at its site.", "r²SCAN": 0.05}, {"r²SCAN": 0.046, "LAK": 0.048, "HSE06": 0.048}, {"note": "Its form lies over another that a wider search found at its site."}, {"note": "Its form leaves a lasting rearrangement of the film.", "r²SCAN": 0.034, "LAK": 0.035, "HSE06": 0.034}, {"r²SCAN": 0.041}, {"note": "Its form leaves a lasting rearrangement of the film.", "r²SCAN": 0.05}, {"r²SCAN": 0.068, "LAK": 0.07, "HSE06": 0.07}, {"LAK": 0.081, "HSE06": 0.079}, {"r²SCAN": 0.064, "LAK": 0.067, "HSE06": 0.066}, {"r²SCAN": 0.04, "LAK": 0.041, "HSE06": 0.042}, {"r²SCAN": 0.054, "LAK": 0.056, "HSE06": 0.056}, {"note": "Its form lies over another that a wider search found at its site.", "r²SCAN": 0.042}, {"note": "Its form leaves a lasting rearrangement of the film.", "r²SCAN": 0.073}, {"r²SCAN": 0.064, "LAK": 0.067, "HSE06": 0.066}, {"r²SCAN": 0.038, "LAK": 0.039, "HSE06": 0.039}, {"r²SCAN": 0.054, "LAK": 0.056, "HSE06": 0.057}, {"r²SCAN": 0.068, "LAK": 0.071, "HSE06": 0.07}, {"LAK": 0.045, "HSE06": 0.045}, {"note": "Its form leaves a lasting rearrangement of the film.", "r²SCAN": 0.072, "HSE06": 0.074}]}, {"quantity": "the size of ²H's C_Q at an H on metal at charge −1 (with two electrons trapped on metals), in MHz", "methods_and_checks": ["Plane-wave PAW DFT in VASP 6.6.1, with the potentials In_d, Ga_d_GW, Zn, O and H, at 450 eV, in a periodic amorphous cell of about 72 metal atoms, made self-consistent at the one k-point (¼, ¼, ¼). Each run begins with a rough one in PBEsol, which in a charged cell gives a BRMIX warning, as it starts from neutral atoms. Every run is a single point at a structure that r²SCAN relaxed in our DFT code, in a cell that a learned potential had quenched. A defect's structure is a minimum from a search about one site. It needn't be the lowest there, nor its charge the stable one. The cell has one defect for about 100 O, and a uniform background cancels any charge. Its O are matched to the perfect film's by the least movement, which also names any vacant site, and a distance from the defect is from the nearest of that site and its H. r²SCAN and LAK are meta-GGAs, and HSE06 is a screened hybrid. A quadrupole coupling, as NMR sees it, is C_Q = eQV_zz/h, where V_zz is the largest principal value in size of the electric field gradient at the nucleus, with the atoms at rest and no spin. η is that tensor's asymmetry, from 0 to 1, and near 1 the sign of C_Q means little. Q is 2.85783 for ²H, −25.58 for ¹⁷O, 772 for ¹¹⁵In, 107 for ⁷¹Ga and 122 for ⁶⁷Zn, in mb (Pyykkö, Mol. Phys. 116, 1328, 2018), the last good to 8%. The cores are frozen, so their polarisation is left out. The atoms described are any H, any hydroxyl's O, the nearest metal to any H on metal and, where electrons are trapped, the nearby metal or pair of metals whose spheres gain most s electrons in r²SCAN. Beside an H, those must also match the metals that hold the electrons in our DFT code. If that leaves no O or no metal, the most changed one is added, which is that within 4 Å whose 1s level the defect moves most, up or down. In, Ga and Zn count as bonded to O within 2.65, 2.35 and 2.5 Å, and to H within 2.45, 2.2 and 2.25, and H to O within 1.3. Against PySCF's r²SCAN with all electrons in 11 small molecules, the gradients at In, Ga and Zn were on average 10 to 12% too small with the usual potentials, and 2 to 4% with semicore ones, which free the next s and p shells. With either they were about 4% too small at O, and 3% too large at H. In four cells of amorphous InGaZnO₄, semicore potentials raised In's by 10%, Ga's by 9% and Zn's by 4%. No value here is corrected for that. In five defects' cells with the usual potentials, a cutoff of 600 eV or four k-points moved an element's in r²SCAN by under 1% on average. No larger cell was tried, and no second code has repeated a film. Against seven measured couplings of Zn, Ga and O in crystalline oxides and hydroxides, r²SCAN's median miss was 20%, which misses our bar of 15%, LAK's 20% and HSE06's 18%. r²SCAN's were 20 to 26% too small at three Ga, 43% at the one Zn, and up to 17% too large at three O. With semicore potentials, which we tried afterwards, its median miss was 18%. We found none at In or H, or in a film."], "members": [{"note": "Its form is shallow in r²SCAN, and may ionise in a larger cell. Its form leaves a lasting rearrangement of the film. Its form lies over another that a wider search found at its site. Its form is of a sort that in HSE06 is almost never as stable as charge +1, except in Ga-rich films with no In.", "r²SCAN": 0.08, "LAK": 0.083, "HSE06": 0.08}, {"note": "Its form is of a sort that in HSE06 is almost never as stable as charge +1, except in Ga-rich films with no In.", "r²SCAN": 0.039, "LAK": 0.041, "HSE06": 0.041}, {"note": "Its form is of a sort that in HSE06 is almost never as stable as charge +1, except in Ga-rich films with no In.", "r²SCAN": 0.056, "LAK": 0.059, "HSE06": 0.058}, {"note": "Its form is shallow in r²SCAN, and may ionise in a larger cell. Its form lies over another that a wider search found at its site. Its form is of a sort that in HSE06 is almost never as stable as charge +1, except in Ga-rich films with no In.", "r²SCAN": 0.065, "LAK": 0.068, "HSE06": 0.067}, {"note": "Its form is shallow in r²SCAN, and may ionise in a larger cell. Its form leaves a lasting rearrangement of the film. Its form lies over another that a wider search found at its site. Its form is of a sort that in HSE06 is almost never as stable as charge +1, except in Ga-rich films with no In.", "r²SCAN": 0.06, "LAK": 0.062, "HSE06": 0.062}, {"note": "Its form is shallow in r²SCAN, and may ionise in a larger cell. Its form leaves a lasting rearrangement of the film. Its form is of a sort that in HSE06 is almost never as stable as charge +1, except in Ga-rich films with no In.", "r²SCAN": 0.07, "LAK": 0.072, "HSE06": 0.072}, {"note": "Its form leaves a lasting rearrangement of the film. Its form is of a sort that in HSE06 is almost never as stable as charge +1, except in Ga-rich films with no In.", "r²SCAN": 0.071, "LAK": 0.073, "HSE06": 0.073}, {"note": "Its form is shallow in r²SCAN, and may ionise in a larger cell. Its form is of a sort that in HSE06 is almost never as stable as charge +1, except in Ga-rich films with no In.", "r²SCAN": 0.061, "LAK": 0.063, "HSE06": 0.062}, {"note": "Its form is shallow in r²SCAN, and may ionise in a larger cell. Its form leaves a lasting rearrangement of the film. Its form lies over another that a wider search found at its site. Its form is of a sort that in HSE06 is almost never as stable as charge +1, except in Ga-rich films with no In.", "r²SCAN": 0.056, "LAK": 0.058, "HSE06": 0.059}, {"note": "Its form is shallow in r²SCAN, and may ionise in a larger cell. Its form is of a sort that in HSE06 is almost never as stable as charge +1, except in Ga-rich films with no In."}, {"note": "Its form leaves a lasting rearrangement of the film. Its form lies over another that a wider search found at its site. Its form is of a sort that in HSE06 is almost never as stable as charge +1, except in Ga-rich films with no In.", "r²SCAN": 0.057, "LAK": 0.059, "HSE06": 0.059}, {"note": "Its form is shallow in r²SCAN, and may ionise in a larger cell. Its form leaves a lasting rearrangement of the film. Its form is of a sort that in HSE06 is almost never as stable as charge +1, except in Ga-rich films with no In.", "r²SCAN": 0.046, "LAK": 0.047, "HSE06": 0.048}, {"note": "Its form leaves a lasting rearrangement of the film. Its form lies over another that a wider search found at its site. Its form is of a sort that in HSE06 is almost never as stable as charge +1, except in Ga-rich films with no In.", "r²SCAN": 0.08, "LAK": 0.082, "HSE06": 0.082}, {"note": "Its form is of a sort that in HSE06 is almost never as stable as charge +1, except in Ga-rich films with no In.", "r²SCAN": 0.098, "LAK": 0.101, "HSE06": 0.101}, {"note": "Its form is shallow in r²SCAN, and may ionise in a larger cell. Its form leaves a lasting rearrangement of the film. Its form lies over another that a wider search found at its site. Its form is of a sort that in HSE06 is almost never as stable as charge +1, except in Ga-rich films with no In.", "LAK": 0.077, "HSE06": 0.077}, {"note": "Its form is shallow in r²SCAN, and may ionise in a larger cell. Its form lies over another that a wider search found at its site. Its form is of a sort that in HSE06 is almost never as stable as charge +1, except in Ga-rich films with no In.", "r²SCAN": 0.095, "LAK": 0.1, "HSE06": 0.096}, {"note": "Its form lies over another that a wider search found at its site. Its form is of a sort that in HSE06 is almost never as stable as charge +1, except in Ga-rich films with no In.", "r²SCAN": 0.087, "LAK": 0.091, "HSE06": 0.088}, {"note": "Its form is of a sort that in HSE06 is almost never as stable as charge +1, except in Ga-rich films with no In.", "r²SCAN": 0.037, "LAK": 0.038, "HSE06": 0.039}, {"note": "Its form is of a sort that in HSE06 is almost never as stable as charge +1, except in Ga-rich films with no In.", "r²SCAN": 0.055, "LAK": 0.056, "HSE06": 0.057}, {"note": "Its form is shallow in r²SCAN, and may ionise in a larger cell. Its form is of a sort that in HSE06 is almost never as stable as charge +1, except in Ga-rich films with no In.", "r²SCAN": 0.069, "LAK": 0.071, "HSE06": 0.072}, {"note": "Its form is shallow in r²SCAN, and may ionise in a larger cell. Its form lies over another that a wider search found at its site. Its form is of a sort that in HSE06 is almost never as stable as charge +1, except in Ga-rich films with no In.", "r²SCAN": 0.031, "LAK": 0.032, "HSE06": 0.032}, {"note": "Its form is shallow in r²SCAN, and may ionise in a larger cell. Its form lies over another that a wider search found at its site. Its form is of a sort that in HSE06 is almost never as stable as charge +1, except in Ga-rich films with no In.", "r²SCAN": 0.082, "LAK": 0.085, "HSE06": 0.084}, {"note": "Its form is shallow in r²SCAN, and may ionise in a larger cell. Its form lies over another that a wider search found at its site. Its form is of a sort that in HSE06 is almost never as stable as charge +1, except in Ga-rich films with no In.", "r²SCAN": 0.077, "LAK": 0.079, "HSE06": 0.08}, {"note": "Its form is of a sort that in HSE06 is almost never as stable as charge +1, except in Ga-rich films with no In.", "r²SCAN": 0.036, "LAK": 0.037, "HSE06": 0.038}, {"note": "Its form lies over another that a wider search found at its site. Its form is of a sort that in HSE06 is almost never as stable as charge +1, except in Ga-rich films with no In.", "r²SCAN": 0.045, "LAK": 0.047, "HSE06": 0.047}, {"note": "Its form is shallow in r²SCAN, and may ionise in a larger cell. Its form is of a sort that in HSE06 is almost never as stable as charge +1, except in Ga-rich films with no In.", "r²SCAN": 0.032, "LAK": 0.033, "HSE06": 0.032}, {"note": "Its form is of a sort that in HSE06 is almost never as stable as charge +1, except in Ga-rich films with no In.", "r²SCAN": 0.066, "LAK": 0.068, "HSE06": 0.067}, {"note": "Its form is of a sort that in HSE06 is almost never as stable as charge +1, except in Ga-rich films with no In.", "r²SCAN": 0.057, "LAK": 0.059, "HSE06": 0.059}, {"note": "Its form leaves a lasting rearrangement of the film. Its form is of a sort that in HSE06 is almost never as stable as charge +1, except in Ga-rich films with no In.", "r²SCAN": 0.048, "LAK": 0.05, "HSE06": 0.049}]}, {"quantity": "the size of ¹⁷O's C_Q at the most changed O within 4 Å at charge +1, in MHz", "methods_and_checks": ["Plane-wave PAW DFT in VASP 6.6.1, with the potentials In_d, Ga_d_GW, Zn, O and H, at 450 eV, in a periodic amorphous cell of about 72 metal atoms, made self-consistent at the one k-point (¼, ¼, ¼). Each run begins with a rough one in PBEsol, which in a charged cell gives a BRMIX warning, as it starts from neutral atoms. Every run is a single point at a structure that r²SCAN relaxed in our DFT code, in a cell that a learned potential had quenched. A defect's structure is a minimum from a search about one site. It needn't be the lowest there, nor its charge the stable one. The cell has one defect for about 100 O, and a uniform background cancels any charge. Its O are matched to the perfect film's by the least movement, which also names any vacant site, and a distance from the defect is from the nearest of that site and its H. r²SCAN and LAK are meta-GGAs, and HSE06 is a screened hybrid. A quadrupole coupling, as NMR sees it, is C_Q = eQV_zz/h, where V_zz is the largest principal value in size of the electric field gradient at the nucleus, with the atoms at rest and no spin. η is that tensor's asymmetry, from 0 to 1, and near 1 the sign of C_Q means little. Q is 2.85783 for ²H, −25.58 for ¹⁷O, 772 for ¹¹⁵In, 107 for ⁷¹Ga and 122 for ⁶⁷Zn, in mb (Pyykkö, Mol. Phys. 116, 1328, 2018), the last good to 8%. The cores are frozen, so their polarisation is left out. The atoms described are any H, any hydroxyl's O, the nearest metal to any H on metal and, where electrons are trapped, the nearby metal or pair of metals whose spheres gain most s electrons in r²SCAN. Beside an H, those must also match the metals that hold the electrons in our DFT code. If that leaves no O or no metal, the most changed one is added, which is that within 4 Å whose 1s level the defect moves most, up or down. In, Ga and Zn count as bonded to O within 2.65, 2.35 and 2.5 Å, and to H within 2.45, 2.2 and 2.25, and H to O within 1.3. Against PySCF's r²SCAN with all electrons in 11 small molecules, the gradients at In, Ga and Zn were on average 10 to 12% too small with the usual potentials, and 2 to 4% with semicore ones, which free the next s and p shells. With either they were about 4% too small at O, and 3% too large at H. In four cells of amorphous InGaZnO₄, semicore potentials raised In's by 10%, Ga's by 9% and Zn's by 4%. No value here is corrected for that. In five defects' cells with the usual potentials, a cutoff of 600 eV or four k-points moved an element's in r²SCAN by under 1% on average. No larger cell was tried, and no second code has repeated a film. Against seven measured couplings of Zn, Ga and O in crystalline oxides and hydroxides, r²SCAN's median miss was 20%, which misses our bar of 15%, LAK's 20% and HSE06's 18%. r²SCAN's were 20 to 26% too small at three Ga, 43% at the one Zn, and up to 17% too large at three O. With semicore potentials, which we tried afterwards, its median miss was 18%. We found none at In or H, or in a film."], "members": [{"member": "cell 1, site 132, O 101 (InGaZn2)", "r²SCAN": 2.32, "LAK": 2.18, "HSE06": 2.43}, {"member": "cell 1, site 73, O 122 (InGaZn2)", "r²SCAN": 3.35, "LAK": 3.15, "HSE06": 3.44}, {"member": "cell 1, site 81, O 92 (InGa2)", "r²SCAN": 5.28, "LAK": 4.93, "HSE06": 5.49}, {"note": "Its form lies over another that a wider search found at its site."}, {"member": "cell 2, site 126, O 94 (In2Zn2)", "note": "Its form leaves a lasting rearrangement of the film.", "r²SCAN": 3.45, "LAK": 3.18, "HSE06": 3.76}, {"note": "Its form lies over another that a wider search found at its site."}, {"member": "cell 3, site 109, O 157 (In3Zn)", "r²SCAN": 1.77, "LAK": 1.67, "HSE06": 1.82}, {"note": "Its form lies over another that a wider search found at its site."}, {"member": "cell 3, site 122, O 154 (InGaZn2)", "note": "Its form leaves a lasting rearrangement of the film.", "r²SCAN": 1.87, "LAK": 1.81, "HSE06": 1.94}, {"r²SCAN": 3.5, "LAK": 3.3, "HSE06": 3.63}, {"member": "cell 4, site 136, O 118 (GaZn2)", "note": "Its form leaves a lasting rearrangement of the film.", "r²SCAN": 4.93, "LAK": 4.64}, {"member": "cell 4, site 85, O 141 (GaZn2)", "r²SCAN": 4.58, "LAK": 4.28, "HSE06": 4.7}, {"member": "cell 5, site 118, O 89 (InGaZn2)", "r²SCAN": 3.02, "LAK": 2.87, "HSE06": 3.15}, {"member": "cell 5, site 159, O 119 (GaZn2)", "r²SCAN": 4.2, "LAK": 4.0, "HSE06": 4.34}, {"r²SCAN": 4.08, "LAK": 3.99, "HSE06": 4.16}, {"member": "cell 6, site 116, O 82 (Zn4)", "r²SCAN": 1.75, "LAK": 1.68, "HSE06": 1.79}, {"member": "cell 6, site 122, O 80 (InGaZn2)", "note": "Its form lies over another that a wider search found at its site.", "r²SCAN": 3.39, "LAK": 3.29, "HSE06": 3.54}, {"note": "Its form leaves a lasting rearrangement of the film.", "r²SCAN": 5.98, "LAK": 5.61, "HSE06": 6.17}, {"member": "cell 7, site 108, O 85 (InZn3)", "r²SCAN": 1.92, "LAK": 1.88, "HSE06": 1.94}, {"member": "cell 7, site 125, O 112 (InZn2)", "r²SCAN": 4.81, "LAK": 4.54, "HSE06": 5.02}, {"member": "cell 7, site 139, O 95 (InGa2)", "r²SCAN": 5.54, "LAK": 5.19, "HSE06": 5.74}, {"member": "cell 8, site 130, O 99 (In2Zn2)", "r²SCAN": 2.39, "HSE06": 2.47}, {"member": "cell 8, site 133, O 102 (GaZn3)", "r²SCAN": 2.72, "LAK": 2.64, "HSE06": 2.77}, {"member": "cell 8, site 79, O 131 (GaZn3)", "note": "Its form leaves a lasting rearrangement of the film.", "r²SCAN": 2.98, "LAK": 2.89, "HSE06": 3.07}]}, {"quantity": "the size of ¹⁷O's C_Q at the most changed O within 4 Å at charge −1 (with two electrons trapped on metals), in MHz", "methods_and_checks": ["Plane-wave PAW DFT in VASP 6.6.1, with the potentials In_d, Ga_d_GW, Zn, O and H, at 450 eV, in a periodic amorphous cell of about 72 metal atoms, made self-consistent at the one k-point (¼, ¼, ¼). Each run begins with a rough one in PBEsol, which in a charged cell gives a BRMIX warning, as it starts from neutral atoms. Every run is a single point at a structure that r²SCAN relaxed in our DFT code, in a cell that a learned potential had quenched. A defect's structure is a minimum from a search about one site. It needn't be the lowest there, nor its charge the stable one. The cell has one defect for about 100 O, and a uniform background cancels any charge. Its O are matched to the perfect film's by the least movement, which also names any vacant site, and a distance from the defect is from the nearest of that site and its H. r²SCAN and LAK are meta-GGAs, and HSE06 is a screened hybrid. A quadrupole coupling, as NMR sees it, is C_Q = eQV_zz/h, where V_zz is the largest principal value in size of the electric field gradient at the nucleus, with the atoms at rest and no spin. η is that tensor's asymmetry, from 0 to 1, and near 1 the sign of C_Q means little. Q is 2.85783 for ²H, −25.58 for ¹⁷O, 772 for ¹¹⁵In, 107 for ⁷¹Ga and 122 for ⁶⁷Zn, in mb (Pyykkö, Mol. Phys. 116, 1328, 2018), the last good to 8%. The cores are frozen, so their polarisation is left out. The atoms described are any H, any hydroxyl's O, the nearest metal to any H on metal and, where electrons are trapped, the nearby metal or pair of metals whose spheres gain most s electrons in r²SCAN. Beside an H, those must also match the metals that hold the electrons in our DFT code. If that leaves no O or no metal, the most changed one is added, which is that within 4 Å whose 1s level the defect moves most, up or down. In, Ga and Zn count as bonded to O within 2.65, 2.35 and 2.5 Å, and to H within 2.45, 2.2 and 2.25, and H to O within 1.3. Against PySCF's r²SCAN with all electrons in 11 small molecules, the gradients at In, Ga and Zn were on average 10 to 12% too small with the usual potentials, and 2 to 4% with semicore ones, which free the next s and p shells. With either they were about 4% too small at O, and 3% too large at H. In four cells of amorphous InGaZnO₄, semicore potentials raised In's by 10%, Ga's by 9% and Zn's by 4%. No value here is corrected for that. In five defects' cells with the usual potentials, a cutoff of 600 eV or four k-points moved an element's in r²SCAN by under 1% on average. No larger cell was tried, and no second code has repeated a film. Against seven measured couplings of Zn, Ga and O in crystalline oxides and hydroxides, r²SCAN's median miss was 20%, which misses our bar of 15%, LAK's 20% and HSE06's 18%. r²SCAN's were 20 to 26% too small at three Ga, 43% at the one Zn, and up to 17% too large at three O. With semicore potentials, which we tried afterwards, its median miss was 18%. We found none at In or H, or in a film."], "members": [{"member": "cell 1, site 132, O 158 (Zn3)", "note": "Its form is shallow in r²SCAN, and may ionise in a larger cell. Its form leaves a lasting rearrangement of the film. Its form lies over another that a wider search found at its site. Its form is of a sort that in HSE06 is almost never as stable as charge +1, except in Ga-rich films with no In.", "r²SCAN": 4.67, "LAK": 4.46, "HSE06": 4.76}, {"member": "cell 1, site 132, from a later search, O 74 (InZn3)", "note": "Its form is of a sort that in HSE06 is almost never as stable as charge +1, except in Ga-rich films with no In.", "r²SCAN": 3.39, "LAK": 3.17, "HSE06": 3.57}, {"member": "cell 1, site 73, O 83 (InGaZn2)", "note": "Its form is of a sort that in HSE06 is almost never as stable as charge +1, except in Ga-rich films with no In.", "r²SCAN": 2.21, "LAK": 2.03, "HSE06": 2.38}, {"member": "cell 1, site 81, O 116 (Zn3)", "note": "Its form is shallow in r²SCAN, and may ionise in a larger cell. Its form lies over another that a wider search found at its site. Its form is of a sort that in HSE06 is almost never as stable as charge +1, except in Ga-rich films with no In.", "r²SCAN": 5.19, "LAK": 4.89, "HSE06": 5.37}, {"note": "Its form is shallow in r²SCAN, and may ionise in a larger cell. Its form leaves a lasting rearrangement of the film. Its form lies over another that a wider search found at its site. Its form is of a sort that in HSE06 is almost never as stable as charge +1, except in Ga-rich films with no In.", "r²SCAN": 2.18, "LAK": 2.02, "HSE06": 2.27}, {"note": "Its form is shallow in r²SCAN, and may ionise in a larger cell. Its form leaves a lasting rearrangement of the film. Its form is of a sort that in HSE06 is almost never as stable as charge +1, except in Ga-rich films with no In.", "r²SCAN": 4.47, "LAK": 4.23, "HSE06": 4.66}, {"member": "cell 2, site 126, O 96 (InZn2)", "note": "Its form leaves a lasting rearrangement of the film. Its form is of a sort that in HSE06 is almost never as stable as charge +1, except in Ga-rich films with no In.", "r²SCAN": 4.14, "HSE06": 4.34}, {"note": "Its form is shallow in r²SCAN, and may ionise in a larger cell. Its form is of a sort that in HSE06 is almost never as stable as charge +1, except in Ga-rich films with no In.", "r²SCAN": 2.49, "LAK": 2.42, "HSE06": 2.55}, {"member": "cell 3, site 109, O 110 (InZn3)", "note": "Its form is shallow in r²SCAN, and may ionise in a larger cell. Its form leaves a lasting rearrangement of the film. Its form lies over another that a wider search found at its site. Its form is of a sort that in HSE06 is almost never as stable as charge +1, except in Ga-rich films with no In.", "r²SCAN": 1.94, "LAK": 1.78, "HSE06": 2.06}, {"note": "Its form is shallow in r²SCAN, and may ionise in a larger cell. Its form is of a sort that in HSE06 is almost never as stable as charge +1, except in Ga-rich films with no In."}, {"member": "cell 3, site 122, O 81 (In2Ga)", "note": "Its form leaves a lasting rearrangement of the film. Its form lies over another that a wider search found at its site. Its form is of a sort that in HSE06 is almost never as stable as charge +1, except in Ga-rich films with no In.", "r²SCAN": 3.45, "LAK": 3.14, "HSE06": 3.69}, {"note": "Its form is shallow in r²SCAN, and may ionise in a larger cell. Its form leaves a lasting rearrangement of the film. Its form is of a sort that in HSE06 is almost never as stable as charge +1, except in Ga-rich films with no In.", "r²SCAN": 4.26, "LAK": 3.99, "HSE06": 4.41}, {"member": "cell 4, site 136, O 160 (InZn2)", "note": "Its form leaves a lasting rearrangement of the film. Its form lies over another that a wider search found at its site. Its form is of a sort that in HSE06 is almost never as stable as charge +1, except in Ga-rich films with no In.", "r²SCAN": 3.32, "LAK": 3.11, "HSE06": 3.46}, {"member": "cell 4, site 136, from a later search, O 118 (InGaZn2)", "note": "Its form is of a sort that in HSE06 is almost never as stable as charge +1, except in Ga-rich films with no In.", "r²SCAN": 1.88, "LAK": 1.79, "HSE06": 1.9}, {"member": "cell 4, site 85, O 141 (GaZn2)", "note": "Its form is shallow in r²SCAN, and may ionise in a larger cell. Its form leaves a lasting rearrangement of the film. Its form lies over another that a wider search found at its site. Its form is of a sort that in HSE06 is almost never as stable as charge +1, except in Ga-rich films with no In.", "r²SCAN": 4.58, "LAK": 4.29, "HSE06": 4.7}, {"member": "cell 5, site 118, O 145 (In2GaZn)", "note": "Its form is shallow in r²SCAN, and may ionise in a larger cell. Its form lies over another that a wider search found at its site. Its form is of a sort that in HSE06 is almost never as stable as charge +1, except in Ga-rich films with no In.", "r²SCAN": 3.4, "LAK": 3.22, "HSE06": 3.56}, {"member": "cell 5, site 159, O 80 (GaZn2)", "note": "Its form lies over another that a wider search found at its site. Its form is of a sort that in HSE06 is almost never as stable as charge +1, except in Ga-rich films with no In.", "r²SCAN": 2.91, "LAK": 2.64, "HSE06": 3.04}, {"member": "cell 5, site 159, from a later search, O 98 (Zn4)", "note": "Its form is of a sort that in HSE06 is almost never as stable as charge +1, except in Ga-rich films with no In.", "r²SCAN": 1.13, "LAK": 1.07, "HSE06": 1.21}, {"note": "Its form is of a sort that in HSE06 is almost never as stable as charge +1, except in Ga-rich films with no In.", "r²SCAN": 2.89, "LAK": 2.81, "HSE06": 3.01}, {"member": "cell 6, site 116, O 86 (InGaZn2)", "note": "Its form is shallow in r²SCAN, and may ionise in a larger cell. Its form is of a sort that in HSE06 is almost never as stable as charge +1, except in Ga-rich films with no In.", "r²SCAN": 3.38, "LAK": 3.23}, {"member": "cell 6, site 122, O 103 (Zn3)", "note": "Its form is shallow in r²SCAN, and may ionise in a larger cell. Its form lies over another that a wider search found at its site. Its form is of a sort that in HSE06 is almost never as stable as charge +1, except in Ga-rich films with no In.", "r²SCAN": 4.07, "LAK": 3.8, "HSE06": 4.15}, {"member": "cell 6, site 156, O 108 (Ga3)", "note": "Its form is shallow in r²SCAN, and may ionise in a larger cell. Its form lies over another that a wider search found at its site. Its form is of a sort that in HSE06 is almost never as stable as charge +1, except in Ga-rich films with no In.", "LAK": 5.12, "HSE06": 5.6}, {"member": "cell 7, site 108, O 90 (Ga2Zn)", "note": "Its form is shallow in r²SCAN, and may ionise in a larger cell. Its form lies over another that a wider search found at its site. Its form is of a sort that in HSE06 is almost never as stable as charge +1, except in Ga-rich films with no In.", "r²SCAN": 5.25, "LAK": 4.89, "HSE06": 5.42}, {"member": "cell 7, site 125, O 109 (Zn3)", "note": "Its form is of a sort that in HSE06 is almost never as stable as charge +1, except in Ga-rich films with no In.", "r²SCAN": 4.77, "LAK": 4.48, "HSE06": 4.94}, {"member": "cell 7, site 139, O 131 (InZn3)", "note": "Its form lies over another that a wider search found at its site. Its form is of a sort that in HSE06 is almost never as stable as charge +1, except in Ga-rich films with no In.", "r²SCAN": 1.38, "LAK": 1.31, "HSE06": 1.34}, {"member": "cell 7, site 139, from a later search, O 98 (InGaZn)", "note": "Its form is shallow in r²SCAN, and may ionise in a larger cell. Its form is of a sort that in HSE06 is almost never as stable as charge +1, except in Ga-rich films with no In.", "r²SCAN": 4.17, "LAK": 3.88, "HSE06": 4.36}, {"member": "cell 8, site 130, O 144 (InGaZn)", "note": "Its form is of a sort that in HSE06 is almost never as stable as charge +1, except in Ga-rich films with no In.", "r²SCAN": 5.34, "LAK": 4.92, "HSE06": 5.6}, {"member": "cell 8, site 133, O 102 (GaZn3)", "note": "Its form is of a sort that in HSE06 is almost never as stable as charge +1, except in Ga-rich films with no In.", "r²SCAN": 2.21, "LAK": 2.18, "HSE06": 2.23}, {"member": "cell 8, site 79, O 84 (InGa2)", "note": "Its form leaves a lasting rearrangement of the film. Its form is of a sort that in HSE06 is almost never as stable as charge +1, except in Ga-rich films with no In.", "r²SCAN": 4.72, "LAK": 4.34, "HSE06": 4.96}]}, {"quantity": "the size of ⁶⁷Zn's C_Q at the nearest metal to an H on metal at charge −1 (with two electrons trapped on metals), in MHz", "methods_and_checks": ["Plane-wave PAW DFT in VASP 6.6.1, with the potentials In_d, Ga_d_GW, Zn, O and H, at 450 eV, in a periodic amorphous cell of about 72 metal atoms, made self-consistent at the one k-point (¼, ¼, ¼). Each run begins with a rough one in PBEsol, which in a charged cell gives a BRMIX warning, as it starts from neutral atoms. Every run is a single point at a structure that r²SCAN relaxed in our DFT code, in a cell that a learned potential had quenched. A defect's structure is a minimum from a search about one site. It needn't be the lowest there, nor its charge the stable one. The cell has one defect for about 100 O, and a uniform background cancels any charge. Its O are matched to the perfect film's by the least movement, which also names any vacant site, and a distance from the defect is from the nearest of that site and its H. r²SCAN and LAK are meta-GGAs, and HSE06 is a screened hybrid. A quadrupole coupling, as NMR sees it, is C_Q = eQV_zz/h, where V_zz is the largest principal value in size of the electric field gradient at the nucleus, with the atoms at rest and no spin. η is that tensor's asymmetry, from 0 to 1, and near 1 the sign of C_Q means little. Q is 2.85783 for ²H, −25.58 for ¹⁷O, 772 for ¹¹⁵In, 107 for ⁷¹Ga and 122 for ⁶⁷Zn, in mb (Pyykkö, Mol. Phys. 116, 1328, 2018), the last good to 8%. The cores are frozen, so their polarisation is left out. The atoms described are any H, any hydroxyl's O, the nearest metal to any H on metal and, where electrons are trapped, the nearby metal or pair of metals whose spheres gain most s electrons in r²SCAN. Beside an H, those must also match the metals that hold the electrons in our DFT code. If that leaves no O or no metal, the most changed one is added, which is that within 4 Å whose 1s level the defect moves most, up or down. In, Ga and Zn count as bonded to O within 2.65, 2.35 and 2.5 Å, and to H within 2.45, 2.2 and 2.25, and H to O within 1.3. Against PySCF's r²SCAN with all electrons in 11 small molecules, the gradients at In, Ga and Zn were on average 10 to 12% too small with the usual potentials, and 2 to 4% with semicore ones, which free the next s and p shells. With either they were about 4% too small at O, and 3% too large at H. In four cells of amorphous InGaZnO₄, semicore potentials raised In's by 10%, Ga's by 9% and Zn's by 4%. No value here is corrected for that. In five defects' cells with the usual potentials, a cutoff of 600 eV or four k-points moved an element's in r²SCAN by under 1% on average. No larger cell was tried, and no second code has repeated a film. Against seven measured couplings of Zn, Ga and O in crystalline oxides and hydroxides, r²SCAN's median miss was 20%, which misses our bar of 15%, LAK's 20% and HSE06's 18%. r²SCAN's were 20 to 26% too small at three Ga, 43% at the one Zn, and up to 17% too large at three O. With semicore potentials, which we tried afterwards, its median miss was 18%. We found none at In or H, or in a film."], "members": [{"member": "cell 1, site 132, from a later search, Zn 64 (3 O and 1 H)", "note": "Its form is of a sort that in HSE06 is almost never as stable as charge +1, except in Ga-rich films with no In.", "r²SCAN": 21.8, "LAK": 22.4}, {"note": "Its form is shallow in r²SCAN, and may ionise in a larger cell. Its form leaves a lasting rearrangement of the film. Its form lies over another that a wider search found at its site. Its form is of a sort that in HSE06 is almost never as stable as charge +1, except in Ga-rich films with no In.", "r²SCAN": 24.4, "LAK": 24.9, "HSE06": 25.0}, {"member": "cell 2, site 126, Zn 58 (3 O and 1 H)", "note": "Its form leaves a lasting rearrangement of the film. Its form is of a sort that in HSE06 is almost never as stable as charge +1, except in Ga-rich films with no In.", "r²SCAN": 15.5, "LAK": 15.7, "HSE06": 16.4}, {"member": "cell 3, site 109, Zn 63 (3 O and 1 H)", "note": "Its form is shallow in r²SCAN, and may ionise in a larger cell. Its form leaves a lasting rearrangement of the film. Its form lies over another that a wider search found at its site. Its form is of a sort that in HSE06 is almost never as stable as charge +1, except in Ga-rich films with no In.", "LAK": 24.0, "HSE06": 24.3}, {"note": "Its form is shallow in r²SCAN, and may ionise in a larger cell. Its form is of a sort that in HSE06 is almost never as stable as charge +1, except in Ga-rich films with no In."}, {"member": "cell 3, site 122, Zn 62 (3 O and 1 H)", "note": "Its form leaves a lasting rearrangement of the film. Its form lies over another that a wider search found at its site. Its form is of a sort that in HSE06 is almost never as stable as charge +1, except in Ga-rich films with no In.", "r²SCAN": 17.1, "LAK": 17.3, "HSE06": 17.8}, {"member": "cell 4, site 107, Zn 43 (3 O and 1 H)", "note": "Its form is shallow in r²SCAN, and may ionise in a larger cell. Its form leaves a lasting rearrangement of the film. Its form is of a sort that in HSE06 is almost never as stable as charge +1, except in Ga-rich films with no In.", "r²SCAN": 37.3, "LAK": 37.9, "HSE06": 37.8}, {"member": "cell 4, site 136, Zn 59 (3 O and 1 H)", "note": "Its form leaves a lasting rearrangement of the film. Its form lies over another that a wider search found at its site. Its form is of a sort that in HSE06 is almost never as stable as charge +1, except in Ga-rich films with no In.", "r²SCAN": 17.1, "LAK": 17.5, "HSE06": 18.1}, {"member": "cell 4, site 136, from a later search, Zn 59 (3 O and 1 H)", "note": "Its form is of a sort that in HSE06 is almost never as stable as charge +1, except in Ga-rich films with no In.", "r²SCAN": 18.6, "LAK": 19.0, "HSE06": 19.6}, {"member": "cell 5, site 159, from a later search, Zn 63 (3 O and 1 H)", "note": "Its form is of a sort that in HSE06 is almost never as stable as charge +1, except in Ga-rich films with no In.", "r²SCAN": 19.8, "LAK": 20.4, "HSE06": 20.3}, {"member": "cell 5, site 81, Zn 38 (3 O and 1 H)", "note": "Its form is of a sort that in HSE06 is almost never as stable as charge +1, except in Ga-rich films with no In.", "r²SCAN": 18.3, "LAK": 18.8, "HSE06": 18.9}, {"member": "cell 6, site 116, Zn 65 (4 O and 1 H)", "note": "Its form is shallow in r²SCAN, and may ionise in a larger cell. Its form is of a sort that in HSE06 is almost never as stable as charge +1, except in Ga-rich films with no In.", "r²SCAN": 18.1, "LAK": 18.7, "HSE06": 19.5}, {"member": "cell 6, site 122, Zn 37 (3 O and 1 H)", "note": "Its form is shallow in r²SCAN, and may ionise in a larger cell. Its form lies over another that a wider search found at its site. Its form is of a sort that in HSE06 is almost never as stable as charge +1, except in Ga-rich films with no In.", "r²SCAN": 26.6, "LAK": 26.8, "HSE06": 28.0}, {"member": "cell 7, site 108, Zn 58 (3 O and 1 H)", "note": "Its form is shallow in r²SCAN, and may ionise in a larger cell. Its form lies over another that a wider search found at its site. Its form is of a sort that in HSE06 is almost never as stable as charge +1, except in Ga-rich films with no In.", "r²SCAN": 19.3, "LAK": 19.8, "HSE06": 20.2}, {"member": "cell 7, site 125, Zn 39 (3 O and 1 H)", "note": "Its form is of a sort that in HSE06 is almost never as stable as charge +1, except in Ga-rich films with no In.", "r²SCAN": 20.8, "LAK": 20.9, "HSE06": 21.9}, {"member": "cell 7, site 139, from a later search, Zn 65 (3 O and 1 H)", "note": "Its form is shallow in r²SCAN, and may ionise in a larger cell. Its form is of a sort that in HSE06 is almost never as stable as charge +1, except in Ga-rich films with no In.", "r²SCAN": 10.8, "LAK": 11.0, "HSE06": 10.8}, {"member": "cell 8, site 130, Zn 60 (3 O and 1 H)", "note": "Its form is of a sort that in HSE06 is almost never as stable as charge +1, except in Ga-rich films with no In.", "r²SCAN": 15.7, "LAK": 15.9, "HSE06": 16.1}, {"member": "cell 8, site 133, Zn 65 (3 O and 1 H)", "note": "Its form is of a sort that in HSE06 is almost never as stable as charge +1, except in Ga-rich films with no In.", "r²SCAN": 20.2, "LAK": 20.4, "HSE06": 20.8}]}, {"quantity": "the size of ¹¹⁵In's C_Q at the nearest metal to an H on metal at charge +1, in MHz", "methods_and_checks": ["Plane-wave PAW DFT in VASP 6.6.1, with the potentials In_d, Ga_d_GW, Zn, O and H, at 450 eV, in a periodic amorphous cell of about 72 metal atoms, made self-consistent at the one k-point (¼, ¼, ¼). Each run begins with a rough one in PBEsol, which in a charged cell gives a BRMIX warning, as it starts from neutral atoms. Every run is a single point at a structure that r²SCAN relaxed in our DFT code, in a cell that a learned potential had quenched. A defect's structure is a minimum from a search about one site. It needn't be the lowest there, nor its charge the stable one. The cell has one defect for about 100 O, and a uniform background cancels any charge. Its O are matched to the perfect film's by the least movement, which also names any vacant site, and a distance from the defect is from the nearest of that site and its H. r²SCAN and LAK are meta-GGAs, and HSE06 is a screened hybrid. A quadrupole coupling, as NMR sees it, is C_Q = eQV_zz/h, where V_zz is the largest principal value in size of the electric field gradient at the nucleus, with the atoms at rest and no spin. η is that tensor's asymmetry, from 0 to 1, and near 1 the sign of C_Q means little. Q is 2.85783 for ²H, −25.58 for ¹⁷O, 772 for ¹¹⁵In, 107 for ⁷¹Ga and 122 for ⁶⁷Zn, in mb (Pyykkö, Mol. Phys. 116, 1328, 2018), the last good to 8%. The cores are frozen, so their polarisation is left out. The atoms described are any H, any hydroxyl's O, the nearest metal to any H on metal and, where electrons are trapped, the nearby metal or pair of metals whose spheres gain most s electrons in r²SCAN. Beside an H, those must also match the metals that hold the electrons in our DFT code. If that leaves no O or no metal, the most changed one is added, which is that within 4 Å whose 1s level the defect moves most, up or down. In, Ga and Zn count as bonded to O within 2.65, 2.35 and 2.5 Å, and to H within 2.45, 2.2 and 2.25, and H to O within 1.3. Against PySCF's r²SCAN with all electrons in 11 small molecules, the gradients at In, Ga and Zn were on average 10 to 12% too small with the usual potentials, and 2 to 4% with semicore ones, which free the next s and p shells. With either they were about 4% too small at O, and 3% too large at H. In four cells of amorphous InGaZnO₄, semicore potentials raised In's by 10%, Ga's by 9% and Zn's by 4%. No value here is corrected for that. In five defects' cells with the usual potentials, a cutoff of 600 eV or four k-points moved an element's in r²SCAN by under 1% on average. No larger cell was tried, and no second code has repeated a film. Against seven measured couplings of Zn, Ga and O in crystalline oxides and hydroxides, r²SCAN's median miss was 20%, which misses our bar of 15%, LAK's 20% and HSE06's 18%. r²SCAN's were 20 to 26% too small at three Ga, 43% at the one Zn, and up to 17% too large at three O. With semicore potentials, which we tried afterwards, its median miss was 18%. We found none at In or H, or in a film."], "members": [{"member": "cell 1, site 73, In 11 (4 O and 1 H)", "r²SCAN": 376.0, "LAK": 369.0, "HSE06": 390.0}, {"member": "cell 3, site 122, In 15 (4 O and 1 H)", "note": "Its form leaves a lasting rearrangement of the film.", "r²SCAN": 147.0, "LAK": 147.0, "HSE06": 154.0}, {"member": "cell 4, site 136, In 9 (3 O and 1 H)", "note": "Its form leaves a lasting rearrangement of the film.", "r²SCAN": 121.0, "LAK": 116.0, "HSE06": 128.0}], "agreement": {"margin": 2.0, "all methods": {"on_each_member's_sign": {"agree": 3, "disagree": 0}, "on_each_pair's_order": {"agree": 3, "disagree": 0}}, "LAK against r²SCAN": {"on_each_member's_sign": {"agree": 3, "disagree": 0}, "on_each_pair's_order": {"agree": 3, "disagree": 0}, "mean_difference": -4.0, "mean_absolute_difference_as_percent_of_the_mean_size": 1.9, "mean_absolute_difference_in_changes_between_members_as_percent_of_their_mean_size": 2.7}, "HSE06 against r²SCAN": {"on_each_member's_sign": {"agree": 3, "disagree": 0}, "on_each_pair's_order": {"agree": 3, "disagree": 0}, "mean_difference": 9.33, "mean_absolute_difference_as_percent_of_the_mean_size": 4.3, "mean_absolute_difference_in_changes_between_members_as_percent_of_their_mean_size": 2.7}}}, {"quantity": "the size of ¹¹⁵In's C_Q at a metal with a share of the trapped electrons at charge −1 (with two electrons trapped on metals), in MHz", "methods_and_checks": ["Plane-wave PAW DFT in VASP 6.6.1, with the potentials In_d, Ga_d_GW, Zn, O and H, at 450 eV, in a periodic amorphous cell of about 72 metal atoms, made self-consistent at the one k-point (¼, ¼, ¼). Each run begins with a rough one in PBEsol, which in a charged cell gives a BRMIX warning, as it starts from neutral atoms. Every run is a single point at a structure that r²SCAN relaxed in our DFT code, in a cell that a learned potential had quenched. A defect's structure is a minimum from a search about one site. It needn't be the lowest there, nor its charge the stable one. The cell has one defect for about 100 O, and a uniform background cancels any charge. Its O are matched to the perfect film's by the least movement, which also names any vacant site, and a distance from the defect is from the nearest of that site and its H. r²SCAN and LAK are meta-GGAs, and HSE06 is a screened hybrid. A quadrupole coupling, as NMR sees it, is C_Q = eQV_zz/h, where V_zz is the largest principal value in size of the electric field gradient at the nucleus, with the atoms at rest and no spin. η is that tensor's asymmetry, from 0 to 1, and near 1 the sign of C_Q means little. Q is 2.85783 for ²H, −25.58 for ¹⁷O, 772 for ¹¹⁵In, 107 for ⁷¹Ga and 122 for ⁶⁷Zn, in mb (Pyykkö, Mol. Phys. 116, 1328, 2018), the last good to 8%. The cores are frozen, so their polarisation is left out. The atoms described are any H, any hydroxyl's O, the nearest metal to any H on metal and, where electrons are trapped, the nearby metal or pair of metals whose spheres gain most s electrons in r²SCAN. Beside an H, those must also match the metals that hold the electrons in our DFT code. If that leaves no O or no metal, the most changed one is added, which is that within 4 Å whose 1s level the defect moves most, up or down. In, Ga and Zn count as bonded to O within 2.65, 2.35 and 2.5 Å, and to H within 2.45, 2.2 and 2.25, and H to O within 1.3. Against PySCF's r²SCAN with all electrons in 11 small molecules, the gradients at In, Ga and Zn were on average 10 to 12% too small with the usual potentials, and 2 to 4% with semicore ones, which free the next s and p shells. With either they were about 4% too small at O, and 3% too large at H. In four cells of amorphous InGaZnO₄, semicore potentials raised In's by 10%, Ga's by 9% and Zn's by 4%. No value here is corrected for that. In five defects' cells with the usual potentials, a cutoff of 600 eV or four k-points moved an element's in r²SCAN by under 1% on average. No larger cell was tried, and no second code has repeated a film. Against seven measured couplings of Zn, Ga and O in crystalline oxides and hydroxides, r²SCAN's median miss was 20%, which misses our bar of 15%, LAK's 20% and HSE06's 18%. r²SCAN's were 20 to 26% too small at three Ga, 43% at the one Zn, and up to 17% too large at three O. With semicore potentials, which we tried afterwards, its median miss was 18%. We found none at In or H, or in a film."], "members": [{"member": "cell 1, site 73, In 11 (4 O)", "note": "Its form is of a sort that in HSE06 is almost never as stable as charge +1, except in Ga-rich films with no In.", "r²SCAN": 363.0, "LAK": 379.0, "HSE06": 382.0}, {"note": "Its form is shallow in r²SCAN, and may ionise in a larger cell. Its form leaves a lasting rearrangement of the film. Its form lies over another that a wider search found at its site. Its form is of a sort that in HSE06 is almost never as stable as charge +1, except in Ga-rich films with no In.", "r²SCAN": 261.0, "LAK": 278.0, "HSE06": 282.0}, {"note": "Its form is shallow in r²SCAN, and may ionise in a larger cell. Its form leaves a lasting rearrangement of the film. Its form lies over another that a wider search found at its site. Its form is of a sort that in HSE06 is almost never as stable as charge +1, except in Ga-rich films with no In.", "r²SCAN": 147.0, "LAK": 147.0, "HSE06": 154.0}, {"member": "cell 2, site 126, In 17 (4 O)", "note": "Its form leaves a lasting rearrangement of the film. Its form is of a sort that in HSE06 is almost never as stable as charge +1, except in Ga-rich films with no In.", "r²SCAN": 210.0, "LAK": 196.0, "HSE06": 217.0}, {"member": "cell 2, site 126, In 3 (3 O)", "note": "Its form leaves a lasting rearrangement of the film. Its form is of a sort that in HSE06 is almost never as stable as charge +1, except in Ga-rich films with no In.", "r²SCAN": 459.0, "LAK": 472.0, "HSE06": 487.0}, {"note": "Its form is shallow in r²SCAN, and may ionise in a larger cell. Its form is of a sort that in HSE06 is almost never as stable as charge +1, except in Ga-rich films with no In.", "r²SCAN": 382.0, "LAK": 384.0, "HSE06": 404.0}, {"member": "cell 3, site 109, In 7 (4 O)", "note": "Its form is shallow in r²SCAN, and may ionise in a larger cell. Its form leaves a lasting rearrangement of the film. Its form lies over another that a wider search found at its site. Its form is of a sort that in HSE06 is almost never as stable as charge +1, except in Ga-rich films with no In.", "r²SCAN": 149.0, "LAK": 162.0, "HSE06": 164.0}, {"note": "Its form is shallow in r²SCAN, and may ionise in a larger cell. Its form is of a sort that in HSE06 is almost never as stable as charge +1, except in Ga-rich films with no In."}, {"member": "cell 3, site 122, In 15 (4 O)", "note": "Its form leaves a lasting rearrangement of the film. Its form lies over another that a wider search found at its site. Its form is of a sort that in HSE06 is almost never as stable as charge +1, except in Ga-rich films with no In.", "r²SCAN": 252.0, "LAK": 269.0, "HSE06": 268.0}, {"member": "cell 3, site 122, In 17 (3 O)", "note": "Its form leaves a lasting rearrangement of the film. Its form lies over another that a wider search found at its site. Its form is of a sort that in HSE06 is almost never as stable as charge +1, except in Ga-rich films with no In.", "r²SCAN": 255.0, "LAK": 258.0, "HSE06": 268.0}, {"member": "cell 4, site 107, In 11 (4 O)", "note": "Its form is shallow in r²SCAN, and may ionise in a larger cell. Its form leaves a lasting rearrangement of the film. Its form is of a sort that in HSE06 is almost never as stable as charge +1, except in Ga-rich films with no In.", "r²SCAN": 320.0, "LAK": 323.0, "HSE06": 337.0}, {"member": "cell 4, site 107, In 14 (5 O)", "note": "Its form is shallow in r²SCAN, and may ionise in a larger cell. Its form leaves a lasting rearrangement of the film. Its form is of a sort that in HSE06 is almost never as stable as charge +1, except in Ga-rich films with no In.", "r²SCAN": 135.0, "HSE06": 146.0}, {"member": "cell 4, site 136, In 9 (3 O)", "note": "Its form leaves a lasting rearrangement of the film. Its form lies over another that a wider search found at its site. Its form is of a sort that in HSE06 is almost never as stable as charge +1, except in Ga-rich films with no In.", "r²SCAN": 320.0, "LAK": 335.0, "HSE06": 339.0}, {"member": "cell 4, site 136, from a later search, In 9 (3 O)", "note": "Its form is of a sort that in HSE06 is almost never as stable as charge +1, except in Ga-rich films with no In.", "r²SCAN": 392.0, "LAK": 402.0, "HSE06": 415.0}, {"member": "cell 5, site 118, In 0 (3 O and 1 H)", "note": "Its form is shallow in r²SCAN, and may ionise in a larger cell. Its form lies over another that a wider search found at its site. Its form is of a sort that in HSE06 is almost never as stable as charge +1, except in Ga-rich films with no In.", "r²SCAN": 209.0, "LAK": 220.0, "HSE06": 226.0}, {"member": "cell 5, site 159, In 3 (4 O)", "note": "Its form lies over another that a wider search found at its site. Its form is of a sort that in HSE06 is almost never as stable as charge +1, except in Ga-rich films with no In.", "r²SCAN": 419.0, "LAK": 425.0, "HSE06": 444.0}, {"member": "cell 5, site 81, In 10 (4 O and 1 H)", "note": "Its form is of a sort that in HSE06 is almost never as stable as charge +1, except in Ga-rich films with no In.", "r²SCAN": 223.0, "LAK": 237.0, "HSE06": 241.0}, {"member": "cell 6, site 116, In 6 (4 O)", "note": "Its form is shallow in r²SCAN, and may ionise in a larger cell. Its form is of a sort that in HSE06 is almost never as stable as charge +1, except in Ga-rich films with no In.", "r²SCAN": 258.0, "LAK": 266.0, "HSE06": 276.0}, {"member": "cell 6, site 122, In 8 (3 O)", "note": "Its form is shallow in r²SCAN, and may ionise in a larger cell. Its form lies over another that a wider search found at its site. Its form is of a sort that in HSE06 is almost never as stable as charge +1, except in Ga-rich films with no In.", "r²SCAN": 324.0, "LAK": 337.0, "HSE06": 353.0}, {"member": "cell 6, site 156, In 0 (4 O)", "note": "Its form is shallow in r²SCAN, and may ionise in a larger cell. Its form lies over another that a wider search found at its site. Its form is of a sort that in HSE06 is almost never as stable as charge +1, except in Ga-rich films with no In.", "r²SCAN": 306.0, "LAK": 314.0, "HSE06": 331.0}, {"member": "cell 7, site 125, In 2 (3 O)", "note": "Its form is of a sort that in HSE06 is almost never as stable as charge +1, except in Ga-rich films with no In.", "r²SCAN": 383.0, "LAK": 387.0, "HSE06": 403.0}, {"member": "cell 8, site 130, In 0 (4 O)", "note": "Its form is of a sort that in HSE06 is almost never as stable as charge +1, except in Ga-rich films with no In.", "r²SCAN": 196.0, "LAK": 205.0, "HSE06": 207.0}, {"member": "cell 8, site 133, In 13 (3 O)", "note": "Its form is of a sort that in HSE06 is almost never as stable as charge +1, except in Ga-rich films with no In.", "r²SCAN": 413.0, "LAK": 413.0, "HSE06": 428.0}]}, {"quantity": "the size of ⁶⁷Zn's C_Q at a metal with a share of the trapped electrons at charge −1 (with two electrons trapped on metals), in MHz", "methods_and_checks": ["Plane-wave PAW DFT in VASP 6.6.1, with the potentials In_d, Ga_d_GW, Zn, O and H, at 450 eV, in a periodic amorphous cell of about 72 metal atoms, made self-consistent at the one k-point (¼, ¼, ¼). Each run begins with a rough one in PBEsol, which in a charged cell gives a BRMIX warning, as it starts from neutral atoms. Every run is a single point at a structure that r²SCAN relaxed in our DFT code, in a cell that a learned potential had quenched. A defect's structure is a minimum from a search about one site. It needn't be the lowest there, nor its charge the stable one. The cell has one defect for about 100 O, and a uniform background cancels any charge. Its O are matched to the perfect film's by the least movement, which also names any vacant site, and a distance from the defect is from the nearest of that site and its H. r²SCAN and LAK are meta-GGAs, and HSE06 is a screened hybrid. A quadrupole coupling, as NMR sees it, is C_Q = eQV_zz/h, where V_zz is the largest principal value in size of the electric field gradient at the nucleus, with the atoms at rest and no spin. η is that tensor's asymmetry, from 0 to 1, and near 1 the sign of C_Q means little. Q is 2.85783 for ²H, −25.58 for ¹⁷O, 772 for ¹¹⁵In, 107 for ⁷¹Ga and 122 for ⁶⁷Zn, in mb (Pyykkö, Mol. Phys. 116, 1328, 2018), the last good to 8%. The cores are frozen, so their polarisation is left out. The atoms described are any H, any hydroxyl's O, the nearest metal to any H on metal and, where electrons are trapped, the nearby metal or pair of metals whose spheres gain most s electrons in r²SCAN. Beside an H, those must also match the metals that hold the electrons in our DFT code. If that leaves no O or no metal, the most changed one is added, which is that within 4 Å whose 1s level the defect moves most, up or down. In, Ga and Zn count as bonded to O within 2.65, 2.35 and 2.5 Å, and to H within 2.45, 2.2 and 2.25, and H to O within 1.3. Against PySCF's r²SCAN with all electrons in 11 small molecules, the gradients at In, Ga and Zn were on average 10 to 12% too small with the usual potentials, and 2 to 4% with semicore ones, which free the next s and p shells. With either they were about 4% too small at O, and 3% too large at H. In four cells of amorphous InGaZnO₄, semicore potentials raised In's by 10%, Ga's by 9% and Zn's by 4%. No value here is corrected for that. In five defects' cells with the usual potentials, a cutoff of 600 eV or four k-points moved an element's in r²SCAN by under 1% on average. No larger cell was tried, and no second code has repeated a film. Against seven measured couplings of Zn, Ga and O in crystalline oxides and hydroxides, r²SCAN's median miss was 20%, which misses our bar of 15%, LAK's 20% and HSE06's 18%. r²SCAN's were 20 to 26% too small at three Ga, 43% at the one Zn, and up to 17% too large at three O. With semicore potentials, which we tried afterwards, its median miss was 18%. We found none at In or H, or in a film."], "members": [{"member": "cell 1, site 81, Zn 37 (3 O)", "note": "Its form is shallow in r²SCAN, and may ionise in a larger cell. Its form lies over another that a wider search found at its site. Its form is of a sort that in HSE06 is almost never as stable as charge +1, except in Ga-rich films with no In.", "LAK": 25.4, "HSE06": 25.7}, {"note": "Its form is shallow in r²SCAN, and may ionise in a larger cell. Its form leaves a lasting rearrangement of the film. Its form is of a sort that in HSE06 is almost never as stable as charge +1, except in Ga-rich films with no In.", "r²SCAN": 11.5, "LAK": 12.4, "HSE06": 12.3}, {"note": "Its form is shallow in r²SCAN, and may ionise in a larger cell. Its form leaves a lasting rearrangement of the film. Its form is of a sort that in HSE06 is almost never as stable as charge +1, except in Ga-rich films with no In.", "r²SCAN": 11.9, "LAK": 13.0, "HSE06": 13.2}, {"member": "cell 3, site 109, Zn 40 (3 O)", "note": "Its form is shallow in r²SCAN, and may ionise in a larger cell. Its form leaves a lasting rearrangement of the film. Its form lies over another that a wider search found at its site. Its form is of a sort that in HSE06 is almost never as stable as charge +1, except in Ga-rich films with no In.", "r²SCAN": 13.1, "LAK": 14.1, "HSE06": 14.0}, {"note": "Its form is shallow in r²SCAN, and may ionise in a larger cell. Its form is of a sort that in HSE06 is almost never as stable as charge +1, except in Ga-rich films with no In."}, {"member": "cell 4, site 136, Zn 46 (3 O)", "note": "Its form leaves a lasting rearrangement of the film. Its form lies over another that a wider search found at its site. Its form is of a sort that in HSE06 is almost never as stable as charge +1, except in Ga-rich films with no In.", "r²SCAN": 17.8, "LAK": 18.3, "HSE06": 18.4}, {"member": "cell 4, site 85, Zn 68 (2 O)", "note": "Its form is shallow in r²SCAN, and may ionise in a larger cell. Its form leaves a lasting rearrangement of the film. Its form lies over another that a wider search found at its site. Its form is of a sort that in HSE06 is almost never as stable as charge +1, except in Ga-rich films with no In.", "r²SCAN": 37.3, "LAK": 38.1, "HSE06": 38.3}, {"member": "cell 5, site 159, Zn 45 (3 O)", "note": "Its form lies over another that a wider search found at its site. Its form is of a sort that in HSE06 is almost never as stable as charge +1, except in Ga-rich films with no In.", "r²SCAN": 16.2, "LAK": 16.8, "HSE06": 16.9}, {"member": "cell 6, site 156, Zn 61 (3 O)", "note": "Its form is shallow in r²SCAN, and may ionise in a larger cell. Its form lies over another that a wider search found at its site. Its form is of a sort that in HSE06 is almost never as stable as charge +1, except in Ga-rich films with no In.", "r²SCAN": 23.6, "LAK": 23.7, "HSE06": 23.6}, {"member": "cell 7, site 108, Zn 52 (3 O)", "note": "Its form is shallow in r²SCAN, and may ionise in a larger cell. Its form lies over another that a wider search found at its site. Its form is of a sort that in HSE06 is almost never as stable as charge +1, except in Ga-rich films with no In.", "r²SCAN": 20.9, "LAK": 21.8, "HSE06": 22.1}, {"member": "cell 7, site 125, Zn 41 (3 O)", "note": "Its form is of a sort that in HSE06 is almost never as stable as charge +1, except in Ga-rich films with no In.", "LAK": 27.5, "HSE06": 27.4}, {"member": "cell 7, site 139, Zn 69 (2 O)", "note": "Its form lies over another that a wider search found at its site. Its form is of a sort that in HSE06 is almost never as stable as charge +1, except in Ga-rich films with no In.", "r²SCAN": 42.7, "LAK": 43.3, "HSE06": 43.1}, {"member": "cell 7, site 139, from a later search, Zn 69 (3 O)", "note": "Its form is shallow in r²SCAN, and may ionise in a larger cell. Its form is of a sort that in HSE06 is almost never as stable as charge +1, except in Ga-rich films with no In.", "r²SCAN": 21.2, "LAK": 21.3, "HSE06": 21.9}, {"member": "cell 8, site 79, Zn 68 (3 O)", "note": "Its form leaves a lasting rearrangement of the film. Its form is of a sort that in HSE06 is almost never as stable as charge +1, except in Ga-rich films with no In.", "r²SCAN": 28.8, "LAK": 29.7, "HSE06": 29.8}]}, {"quantity": "the size of ⁶⁷Zn's C_Q at the nearest metal to an H on metal at charge +1, in MHz", "methods_and_checks": ["Plane-wave PAW DFT in VASP 6.6.1, with the potentials In_d, Ga_d_GW, Zn, O and H, at 450 eV, in a periodic amorphous cell of about 72 metal atoms, made self-consistent at the one k-point (¼, ¼, ¼). Each run begins with a rough one in PBEsol, which in a charged cell gives a BRMIX warning, as it starts from neutral atoms. Every run is a single point at a structure that r²SCAN relaxed in our DFT code, in a cell that a learned potential had quenched. A defect's structure is a minimum from a search about one site. It needn't be the lowest there, nor its charge the stable one. The cell has one defect for about 100 O, and a uniform background cancels any charge. Its O are matched to the perfect film's by the least movement, which also names any vacant site, and a distance from the defect is from the nearest of that site and its H. r²SCAN and LAK are meta-GGAs, and HSE06 is a screened hybrid. A quadrupole coupling, as NMR sees it, is C_Q = eQV_zz/h, where V_zz is the largest principal value in size of the electric field gradient at the nucleus, with the atoms at rest and no spin. η is that tensor's asymmetry, from 0 to 1, and near 1 the sign of C_Q means little. Q is 2.85783 for ²H, −25.58 for ¹⁷O, 772 for ¹¹⁵In, 107 for ⁷¹Ga and 122 for ⁶⁷Zn, in mb (Pyykkö, Mol. Phys. 116, 1328, 2018), the last good to 8%. The cores are frozen, so their polarisation is left out. The atoms described are any H, any hydroxyl's O, the nearest metal to any H on metal and, where electrons are trapped, the nearby metal or pair of metals whose spheres gain most s electrons in r²SCAN. Beside an H, those must also match the metals that hold the electrons in our DFT code. If that leaves no O or no metal, the most changed one is added, which is that within 4 Å whose 1s level the defect moves most, up or down. In, Ga and Zn count as bonded to O within 2.65, 2.35 and 2.5 Å, and to H within 2.45, 2.2 and 2.25, and H to O within 1.3. Against PySCF's r²SCAN with all electrons in 11 small molecules, the gradients at In, Ga and Zn were on average 10 to 12% too small with the usual potentials, and 2 to 4% with semicore ones, which free the next s and p shells. With either they were about 4% too small at O, and 3% too large at H. In four cells of amorphous InGaZnO₄, semicore potentials raised In's by 10%, Ga's by 9% and Zn's by 4%. No value here is corrected for that. In five defects' cells with the usual potentials, a cutoff of 600 eV or four k-points moved an element's in r²SCAN by under 1% on average. No larger cell was tried, and no second code has repeated a film. Against seven measured couplings of Zn, Ga and O in crystalline oxides and hydroxides, r²SCAN's median miss was 20%, which misses our bar of 15%, LAK's 20% and HSE06's 18%. r²SCAN's were 20 to 26% too small at three Ga, 43% at the one Zn, and up to 17% too large at three O. With semicore potentials, which we tried afterwards, its median miss was 18%. We found none at In or H, or in a film."], "members": [{"member": "cell 1, site 81, Zn 53 (3 O and 1 H)", "r²SCAN": 19.5, "LAK": 19.9, "HSE06": 20.1}, {"note": "Its form lies over another that a wider search found at its site."}, {"member": "cell 2, site 126, Zn 58 (3 O and 1 H)", "note": "Its form leaves a lasting rearrangement of the film.", "r²SCAN": 40.1, "LAK": 40.2, "HSE06": 42.1}, {"member": "cell 3, site 109, Zn 50 (3 O and 1 H)", "r²SCAN": 19.7, "LAK": 19.5, "HSE06": 19.7}, {"note": "Its form lies over another that a wider search found at its site."}, {"member": "cell 4, site 107, Zn 62 (3 O and 1 H)", "r²SCAN": 20.3, "LAK": 20.7}, {"member": "cell 5, site 81, Zn 38 (3 O and 1 H)", "r²SCAN": 19.7, "LAK": 20.2, "HSE06": 20.3}, {"member": "cell 6, site 116, Zn 38 (3 O and 1 H)", "r²SCAN": 33.0, "LAK": 33.7, "HSE06": 34.2}, {"member": "cell 6, site 122, Zn 51 (3 O and 1 H)", "note": "Its form lies over another that a wider search found at its site.", "LAK": 23.8, "HSE06": 24.3}, {"member": "cell 7, site 125, Zn 39 (3 O and 1 H)", "r²SCAN": 18.9, "LAK": 19.2, "HSE06": 19.7}, {"member": "cell 7, site 139, Zn 54 (3 O and 1 H)", "r²SCAN": 12.8, "LAK": 13.0, "HSE06": 13.3}, {"member": "cell 8, site 133, Zn 65 (3 O and 1 H)", "r²SCAN": 24.9, "LAK": 25.1, "HSE06": 25.9}]}]}